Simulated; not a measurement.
{"formula": "LaAcO2Te", "space_group": "I4mm", "property": "band gap", "method": {"name": "HSE06, without phonons or spin–orbit coupling, but for the values that name the coupling", "program": "dft", "known_error": "In our tests on 150 semiconductors to which it gave 1 to 4 eV, HSE06 missed the measured gap by 0.3 eV on average, and was up to about 1 eV too narrow in ionic ones."}, "notes": ["HSE06's band edges were sought on its k-mesh, at points where the ground state's bands lie at or near their edges, and where its own levels pointed to a narrower gap. So a place that symmetry doesn't fix is usually taken from those bands, and is only rough.", "The change that spin–orbit coupling makes to the gap is from HSE06 made self-consistent with it.", "In our tests on 16 gaps under 4 eV, HSE06 with the coupling was 0.2 eV narrower than measured on average, and it can be 1 eV narrower in an ionic crystal.", "Coordinates of k are in the reciprocal axes of the conventional cell."], "structure": {"cell": {"a": 4.194, "c": 13.407}, "sites": [["La", "2a", 0, 0, 0], ["Ac", "2a", 0, 0, 0.3165], ["O", "4b", 0, 0.5, 0.4134], ["Te", "2a", 0, 0, 0.6572]], "relaxed_in": "r²SCAN", "starting_structure": "a calculated one from the Alexandria database"}, "values": {"band_gap_eV": 2.88, "gap_type": "indirect", "valence_top_at": "near k = (0.33, 0, 0)", "conduction_bottom_at": "zone-boundary point k = (0, 0, 1)", "least_direct_gap_eV": 3.06, "least_direct_gap_at": "zone-boundary point k = (0, 0, 1)", "band_gap_with_spin_orbit_eV": 2.63, "least_direct_gap_with_spin_orbit_eV": 2.73}, "ground_state": {"method": "r²SCAN", "program": "dft", "energy_above_hull_meV_per_atom": 6, "band_gap_eV": 2.55, "band_gap_with_spin_orbit_eV": 2.32, "magnetic_order": "none"}, "run_times": {"this_property": ["HSE06 single point with band energies, 2 runs (5 atoms): 6 s (32 k-points, bands at 1 k-point) and 11 s (72 k-points, bands at 3 k-points) on 16 vCPUs (AMD EPYC).", "HSE06+SOC single point with band energies (5 atoms, 32 k-points, bands at 1 k-point): 2.9 min on 16 vCPUs (Intel Xeon).", "Together these used 51 vCPU-minutes."]}}